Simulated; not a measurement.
{"formula": "SrZr4(PO4)6", "space_group": "R-3", "property": "point defect", "of": {"defect": "Li on Sr's site"}, "method": {"name": "DD-RSH-CAM supercell at one k-point, with the atoms held where r²SCAN left them after a search in PBEsol, and corrected for its size", "program": "VASP 6.6.1, with our DFT code for the band gap and the permittivities, and pydefect 0.10.1 for the correction", "known_error": "Four deep acceptors' levels were 0.4 to 1.2 eV deeper than measured."}, "notes": ["Charges from +1 to −1 were calculated, in a supercell of 105 atoms whose images lie 9.3 Å apart. There, at one mean-value k-point, away from Γ, VASP relaxed ten defect structures with PBEsol, and then, with r²SCAN, the best at each charge that the defect held. A relaxation stops, often at its first step in the second functional, once it is predicted to gain under 4 meV more in the first or 8 meV in the second, and that gain is counted. One that runs out of steps may have up to 50 meV left. The size correction (after Kumagai and Oba) uses a static permittivity of 8.9 to 11.9 by axis.", "VASP then ran DD-RSH-CAM on four of the defect's structures and on the perfect cell, with the atoms held. Those are the states that were stable in r²SCAN or might become so, and the hybrid hasn't tested any other charge. The valence-band top is the perfect cell's highest level, moved by r²SCAN's step from its k-point to the true top, and the gap of 9.0 eV is DD-RSH-CAM's by our DFT code. DD-RSH-CAM's share of exact exchange falls from 100% at short range to 35% at long range, which is the inverse of the crystal's electronic permittivity, and is half way between at 0.4 Å. Where a band edge is made of d levels whose shell isn't full, DD-RSH-CAM's gap can be far too wide: by 1 to 3 eV in the monoxides from MnO to NiO (Liu et al., 2020, J. Phys.: Condens. Matter 32, 015502). In our tests it is 0.7 eV too wide in TiO₂, whose shell is empty, and in LiCoO₂, whose cobalt has no moment, it is 6.5 eV where HSE06 gives 4.2.", "The remaining notes are on the crystal's structure and ground state.", "The gap in r²SCAN is typically 20 to 30% too narrow, by our tests."], "caution": "Some of these results are doubtful; see the notes after them.", "structure": {"cell": {"a": 8.738, "c": 23.458}, "sites": [["Sr", "3a", 0, 0, 0], ["Zr", "6c", 0, 0, 0.1496], ["Zr", "6c", 0, 0, 0.3559], ["P", "18f", 0.0083, 0.2907, 0.7476], ["O", "18f", 0.0025, 0.1822, 0.0881], ["O", "18f", 0.0035, 0.8086, 0.1972], ["O", "18f", 0.0568, 0.2201, 0.4029], ["O", "18f", 0.0652, 0.2187, 0.6975]], "relaxed_in": "r²SCAN", "starting_structure": "a calculated one from the Materials Project"}, "values": {"host_band_gap_eV": 9.04, "stable_charges": [1, 0, -1], "further_charges_may_be_stable": true, "transition_levels": [{"charges": "+1/0", "above_valence_band_eV": 1.65, "below_conduction_band_eV": 7.39}, {"charges": "0/-1", "above_valence_band_eV": 2.31, "below_conduction_band_eV": 6.73}]}, "ground_state": {"method": "r²SCAN", "program": "our DFT code", "energy_above_hull_meV_per_atom": 0, "magnetic_order": "none"}, "notes_on_the_results": {"notes": ["As the Fermi level rises through the gap, the defect's charge goes from +1 to 0, then −1. (+1/0) lies 1.65 eV above the valence-band top and 7.39 eV below the conduction-band bottom. (0/−1) lies 2.31 eV above the valence-band top and 6.73 eV below the conduction-band bottom.", "Counting from the valence-band top, the study from r²SCAN's energies, in HSE06's gap of 6.4 eV, has (0/−1) at 1.38 eV. That puts (0/−1) 5.03 eV below HSE06's conduction-band bottom. That study's energy at a charge of 0 isn't plain r²SCAN's, whose self-interaction tends to spread a carrier. The trapped hole's energy is taken from its orbital, as calculated in the same structure without that carrier.", "At a charge of −1, it has 4 O at 2.04 to 2.25 Å, where Sr had 6 O at 2.60 Å (of which 4 O are now 2.81 to 4.17 Å away), and lies 1.9 Å off the site. At a charge of 0, with one unpaired electron and 75% of the atoms' spin on one O, it has 4 O at 2.00 to 2.32 Å, where Sr had 6 O at 2.60 Å (of which 4 O are now 2.86 to 4.44 Å away), and lies 2.1 Å off the site. At a charge of +1, it has 5 O at 2.04 to 2.68 Å, where Sr had 6 O at 2.60 Å (of which 1 O is now 3.09 Å away), and lies 0.5 Å off the site, and one O atom has moved 1.6 Å off its site, and two O have formed a bond of 1.50 Å.", "At a charge of +1, DD-RSH-CAM leaves a force of 2.6 eV/Å, net of any in the perfect cell, on an atom, so that state might gain up to some tenths of an eV by relaxing. With self-interaction taken out, the study in r²SCAN traps a hole 1.38 eV from the valence-band top, at a charge of 0. Methods can differ by half an eV or more on such a carrier, even on one structure.", "At a charge of 0 it has moved so far that it is really an interstitial beside a vacancy. This Li has no valence electron left to give once the defect's charge is −1, so at +1 the further holes are on the host's atoms. Only the nearest neighbours are listed, so longer bonds may be left out.", "No starting structure put a second hole into the first one's distortion, so a state with two may lie lower than any here, which would deepen its level or add one.", "In the study in r²SCAN, the last hole at a charge of +1 is bound hardly more deeply, if at all, than one that traps itself in the perfect crystal, which gains 1.06 eV with its self-interaction avoided. So it may belong or pass to the host, and that charge may not be stable."]}, "run_times": {"this_property": ["Our DFT code, r²SCAN DFPT permittivity and Born charges with their ground state (35 atoms, 25 k-points, further k-points of its own for the field's response): 23 s on 16 vCPUs (AMD EPYC).", "Our DFT code, RPA@r²SCAN dielectric matrix at one q-point with its ground state (35 atoms, 1 k-point, 2,157 empty bands, 100 eV screening cutoff): 1.9 min on 16 vCPUs (Intel Xeon).", "Our DFT code, DD-RSH-CAM single point (35 atoms, 16 k-points): 2.8 min on 16 vCPUs (Intel Xeon).", "Our DFT code, DD-RSH-CAM's screened stand-in single point with band energies (35 atoms, 16 k-points, bands at 1 k-point): 3.3 min on 16 vCPUs (Intel Xeon).", "Our DFT code, r²SCAN single point (35 atoms, 25 k-points): 13 s on 4 vCPUs (AMD EPYC).", "Our DFT code, HSE06 single point with band energies (35 atoms, 16 k-points, bands at 1 k-point): 96 s on 16 vCPUs (AMD EPYC).", "Our DFT code, r²SCAN single point with band energies (35 atoms, 50 k-points, bands at 4 k-points): 13 s on 16 vCPUs (AMD EPYC).", "Our DFT code, r²SCAN DFPT Γ-point phonons, permittivity and Born charges with their ground state (35 atoms, 25 k-points, further k-points of its own for the field's response): 83 s on 16 vCPUs (AMD EPYC).", "pydefect, finite-size charge corrections, 24 runs: 2 to 5 s each on 4 vCPUs, summing to 86 s.", "Its runs, timed or not, include those on the perfect crystal, and the semilocal search for the defect's structures."]}}